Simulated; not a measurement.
{"formula": "Ag2Al", "space_group": "Cm", "property": "optical response and colour of a metal", "method": {"name": "r²SCAN", "program": "dft", "known_error": "In our tests on 21 metals, its reflectance near 633 nm missed the measured one by 4 percentage points in the median, but by 19 to 28 in copper, TiN and AuAl₂, and in an earlier test by 38 in VN."}, "notes": ["The spectrum is that of independent particles, without local fields or spin–orbit coupling. The free electrons' damping isn't calculated, but taken as 0.1 eV. The transitions between bands are smeared by 0.1 eV, and their lifetimes, which would smooth peaks and dips, are left out.", "A reflectance is a flat surface's at normal incidence, and the colour is that of its mirror reflection in daylight. They and ε are means over polarisations. The film is free-standing and has that mean ε, and the sunlight is AM1.5G. The sphere is far smaller than the wavelength, and a value for a range is a mean over photon energy.", "r²SCAN puts the filled d bands of Ag too high, so any transitions from them begin too low, in a true metal by some tenths of an eV.", "The lowest plasmon is taken as the first energy at which ε₁ rises through zero with an ε₂ under 2, or under 5 if that zero is sharp. The strongest peak of energy loss can lie far higher. Over 8 eV ε₁ often grazes zero, so the plasmon can be many eV wide, and another zero could have counted. Its energy hasn't been tested against measurement."], "structure": {"cell": {"a": 10.395, "b": 2.925, "c": 6.717, "beta": 102.99}, "sites": [["Ag", "2a", 0, 0, 0], ["Ag", "2a", 0.0577, 0, 0.5949], ["Ag", "2a", 0.3343, 0, 0.6632], ["Ag", "2a", 0.6815, 0, 0.311], ["Al", "2a", 0.3986, 0, 0.2761], ["Al", "2a", 0.7186, 0, 0.9227]], "relaxed_in": "r²SCAN", "starting_structure": "a calculated one from the Alexandria database"}, "values": {"unscreened_plasma_energy_of_free_electrons_eV": 6.98, "least_unscreened_plasma_energy_over_polarisations_eV": 6.63, "polarisation_of_plasmon_and_onset": "none, as they are those of the mean ε", "lowest_plasmon_eV": 10.24, "interband_onset_eV": null, "reflectance_percent": {"450 nm": 65, "550 nm": 68, "633 nm": 66, "650 nm": 66}, "permittivity_at_633_nm": {"ε1": -11, "ε2": 20}, "interband_ε2": {"0.5 eV": 81, "0.75 eV": 48, "1 eV": 30, "1.25 eV": 21, "1.5 eV": 19, "2 eV": 19, "3 eV": 10, "5 eV": 3.7}, "plasmonic_quality_−ε1/ε2_at_633_nm": 0.56, "colour_CIELAB": {"L*": 86, "a*": -2, "b*": 2, "C*": 3}, "sunlight_absorbed_by_an_opaque_piece_percent": 26, "daylight_through_a_10_nm_film_percent": 22, "width_of_hyperbolic_range_eV": 0.0, "absorption_of_a_small_sphere_in_water_um2_per_um3": {"400 to 700 nm": 15, "700 to 1350 nm": 3.8}, "mean_interband_ε2_from_800_to_2500_nm": 36}, "ground_state": {"method": "r²SCAN", "program": "dft", "energy_above_hull_meV_per_atom": 13, "magnetic_order": "none"}, "notes_on_the_results": {"notes": ["The free electrons' plasma energy is 6.98 eV (7.2 at 38° from c, 7.1 along b and 6.6 at 25° from a). With the transitions between bands, the lowest plasmon lies at 10.24 eV, where the mean ε₁ rises through zero and ε₂, with the free electrons' part, is 1.9.", "The mean ε₂ of the transitions between bands is already over 1 at 0.3 eV, the lowest energy that is looked at, so no onset is given. A clear window, in which it stays under 1 just above the plasmon, is looked for only where the plasmon lies under 5 eV.", "At 633 nm, depending on the polarisation, the reflectance runs from 61 to 70%, a contrast of 9 points.", "The absorption of a small sphere of it in water has no strong, clear peak between 0.5 and 5 eV, but rises to 138 μm² per μm³ by 5 eV. The sphere's plasmon needs ε₁ near −3.5 and a small ε₂.", "The remaining notes are on the crystal's structure and ground state.", "Another structure of this formula, one built by analogy with a form of Ag₂Ga, in space group P-62m, lies 11 meV per atom below the crystal."]}, "run_times": {"this_property": ["r²SCAN single point with independent-particle optics (6 atoms, 750 k-points, 73 bands, k·p interpolation between the k-points): 1.7 min on 4 vCPUs (AMD EPYC)."]}}